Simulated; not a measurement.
{"series": "Capture at the (0/-1) level of defects on a site of Si in 4H-SiC", "what_changes": "the atom that is put in", "about": "These values are gathered from the members' own records, and the series may have further members that aren't given here. A pair of members is compared in the methods that have both. The methods disagree on it if two put it in opposite orders, each by more than any stated margin, and it's otherwise too close to tell if one is within that margin. Signs are counted likewise. A percentage is null where the mean size is within the margin. Agreement between methods doesn't show that they're right.", "quantities": [{"quantity": "the level above the valence band, in eV", "methods_and_checks": ["DFT, in supercells of 120 to 224 sites, with the screened hybrid HSE06, r²SCAN with 1/ε∞ of exact exchange (DD-r²SCAN), the middle-range hybrid HISS and plain r²SCAN. Each has its own band edges and its own curves, along the line between the two charges' minima. A small v is a vacancy. HSE06's levels passed their lab check, missing 55 measured ones, mostly in Si, Ge and GaN, by 0.13 eV on average (10% of the gap), while HISS's and r²SCAN's failed it. HSE06's differences within a host missed by 0.14 eV, nearly their own mean size, its only three in oxides were about 0.4 eV too shallow, and no gate oxide or silicon nitride was checked."], "members": [{"member": "v_Si", "note": "It lies on the hexagonal site of Si. Its own record has further notes.", "HSE06": 1.24, "DD-r²SCAN": 1.44}, {"member": "Be_Si", "note": "It lies on the hexagonal site of Si. Its own record has further notes.", "DD-r²SCAN": 0.49}, {"member": "B_Si", "note": "It lies on the hexagonal site of Si.", "HISS": 0.67, "r²SCAN": 0.04}, {"member": "Mg_Si", "note": "It lies on the quasi-cubic site of Si. Its own record has further notes.", "HSE06": 0.68, "DD-r²SCAN": 0.83, "HISS": 0.91, "r²SCAN": 0.44}, {"member": "Al_Si", "note": "It lies on the hexagonal site of Si."}, {"member": "S_Si", "note": "It lies on the quasi-cubic site of Si. Its own record has further notes.", "HSE06": 2.88, "DD-r²SCAN": 2.96, "HISS": 3.31, "r²SCAN": 2.36}, {"member": "Ca_Si", "note": "It lies on the quasi-cubic site of Si. Its own record has further notes.", "HSE06": 1.07, "DD-r²SCAN": 1.26, "r²SCAN": 0.79}, {"member": "Sc_Si", "note": "It lies on the quasi-cubic site of Si.", "DD-r²SCAN": 0.64, "HISS": 0.7}, {"member": "Ti_Si", "note": "It lies on the quasi-cubic site of Si. It's outside the gap in r²SCAN.", "HSE06": 3.0, "DD-r²SCAN": 3.15, "HISS": 3.06, "r²SCAN": 2.73}, {"member": "V_Si", "note": "It lies on the quasi-cubic site of Si.", "HSE06": 1.96, "HISS": 1.98, "r²SCAN": 1.76}, {"member": "Cr_Si", "note": "It lies on the quasi-cubic site of Si.", "HSE06": 2.35, "HISS": 2.43, "r²SCAN": 2.2}, {"member": "Mn_Si", "note": "It lies on the quasi-cubic site of Si.", "HSE06": 1.51, "DD-r²SCAN": 1.67, "HISS": 1.61, "r²SCAN": 1.44}, {"member": "Fe_Si", "note": "It lies on the hexagonal site of Si.", "HSE06": 0.89, "DD-r²SCAN": 1.03, "HISS": 1.0}, {"member": "Ni_Si", "note": "It lies on the hexagonal site of Si.", "HSE06": 0.83, "DD-r²SCAN": 0.96, "r²SCAN": 0.76}, {"member": "Cu_Si", "note": "It lies on the hexagonal site of Si.", "HSE06": 1.24, "HISS": 1.52, "r²SCAN": 0.97}, {"member": "Zn_Si", "note": "It lies on the hexagonal site of Si. Its own record has further notes.", "HSE06": 0.72, "DD-r²SCAN": 0.87, "HISS": 0.92}, {"member": "Ga_Si", "note": "It lies on the hexagonal site of Si."}, {"member": "Y_Si", "note": "It lies on the quasi-cubic site of Si.", "HSE06": 0.78, "DD-r²SCAN": 0.96}, {"member": "Nb_Si", "note": "It lies on the quasi-cubic site of Si.", "HSE06": 2.82, "DD-r²SCAN": 2.94, "HISS": 3.13, "r²SCAN": 2.42}, {"member": "Mo_Si", "note": "It lies on the quasi-cubic site of Si. Its own record has further notes. It's outside the gap in r²SCAN.", "HSE06": 3.07, "DD-r²SCAN": 3.25, "HISS": 3.4, "r²SCAN": 2.71}, {"member": "Tc_Si", "note": "It lies on the hexagonal site of Si.", "HSE06": 2.42, "DD-r²SCAN": 2.6, "HISS": 2.75}, {"member": "Ru_Si", "note": "It lies on the hexagonal site of Si.", "HSE06": 2.71, "DD-r²SCAN": 2.85, "HISS": 2.99, "r²SCAN": 2.35}, {"member": "Rh_Si", "note": "It lies on the hexagonal site of Si.", "HSE06": 2.14, "DD-r²SCAN": 2.28, "HISS": 2.36, "r²SCAN": 1.83}, {"member": "Pd_Si", "note": "It lies on the hexagonal site of Si.", "HSE06": 1.5, "DD-r²SCAN": 1.61}, {"member": "Ag_Si", "note": "It lies on the hexagonal site of Si. Its own record has further notes.", "HSE06": 1.47, "DD-r²SCAN": 1.66, "r²SCAN": 1.17}, {"member": "Cd_Si", "note": "It lies on the hexagonal site of Si. Its own record has further notes.", "DD-r²SCAN": 1.09, "HISS": 1.14, "r²SCAN": 0.67}, {"member": "In_Si", "note": "It lies on the hexagonal site of Si.", "HSE06": 0.39, "DD-r²SCAN": 0.54, "HISS": 0.57, "r²SCAN": 0.22}, {"member": "Ta_Si", "note": "It lies on the quasi-cubic site of Si. It's outside the gap in r²SCAN.", "HSE06": 3.12, "DD-r²SCAN": 3.28, "HISS": 3.51, "r²SCAN": 2.71}, {"member": "Re_Si", "note": "It lies on the hexagonal site of Si.", "HSE06": 2.64, "DD-r²SCAN": 2.82, "HISS": 3.04, "r²SCAN": 2.22}, {"member": "Os_Si", "note": "It lies on the hexagonal site of Si.", "HSE06": 2.81, "DD-r²SCAN": 2.97, "HISS": 3.15, "r²SCAN": 2.43}, {"member": "Ir_Si", "note": "It lies on the hexagonal site of Si.", "HSE06": 2.3, "DD-r²SCAN": 2.46, "HISS": 2.58, "r²SCAN": 1.98}, {"member": "Pt_Si", "note": "It lies on the hexagonal site of Si. Its own record has further notes.", "HSE06": 1.7, "r²SCAN": 1.39}, {"member": "Au_Si", "note": "It lies on the hexagonal site of Si.", "HISS": 1.84, "r²SCAN": 1.25}, {"member": "Hg_Si", "note": "It lies on the hexagonal site of Si. Its own record has further notes.", "HISS": 1.29, "r²SCAN": 0.79}]}, {"quantity": "the mean of the two charges' relaxation energies, in eV", "methods_and_checks": ["DFT, in supercells of 120 to 224 sites, with the screened hybrid HSE06, r²SCAN with 1/ε∞ of exact exchange (DD-r²SCAN), the middle-range hybrid HISS and plain r²SCAN. Each has its own band edges and its own curves, along the line between the two charges' minima. A small v is a vacancy. These missed their lab check: 20 in HSE06, mostly in GaN, were too large by 0.17 eV on average (53% of their mean), as an offset and not a factor, though changes within a host were good to 28%."], "members": [{"member": "v_Si", "note": "It lies on the hexagonal site of Si. Its own record has further notes.", "HISS": 0.26, "r²SCAN": 0.22}, {"member": "Be_Si", "note": "It lies on the hexagonal site of Si. Its own record has further notes. HSE06's, DD-r²SCAN's, HISS's and r²SCAN's rest on an extended curve.", "HSE06": 0.39, "DD-r²SCAN": 0.44, "HISS": 0.65}, {"member": "B_Si", "note": "It lies on the hexagonal site of Si. HSE06's, DD-r²SCAN's, HISS's and r²SCAN's rest on an extended curve.", "DD-r²SCAN": 0.97, "HISS": 1.2}, {"member": "Mg_Si", "note": "It lies on the quasi-cubic site of Si. Its own record has further notes."}, {"member": "Al_Si", "note": "It lies on the hexagonal site of Si. HSE06's, DD-r²SCAN's and HISS's rest on an extended curve."}, {"member": "S_Si", "note": "It lies on the quasi-cubic site of Si. Its own record has further notes. HSE06's and r²SCAN's rest on an extended curve.", "HSE06": 0.49}, {"member": "Ca_Si", "note": "It lies on the quasi-cubic site of Si. Its own record has further notes."}, {"member": "Sc_Si", "note": "It lies on the quasi-cubic site of Si.", "HSE06": 0.39}, {"member": "Ti_Si", "note": "It lies on the quasi-cubic site of Si. r²SCAN's rests on an extended curve.", "HSE06": 0.39, "DD-r²SCAN": 0.4}, {"member": "V_Si", "note": "It lies on the quasi-cubic site of Si.", "HSE06": 0.38, "DD-r²SCAN": 0.38}, {"member": "Cr_Si", "note": "It lies on the quasi-cubic site of Si.", "HSE06": 0.4, "DD-r²SCAN": 0.41}, {"member": "Mn_Si", "note": "It lies on the quasi-cubic site of Si."}, {"member": "Fe_Si", "note": "It lies on the hexagonal site of Si.", "HSE06": 0.29, "DD-r²SCAN": 0.29, "HISS": 0.32}, {"member": "Ni_Si", "note": "It lies on the hexagonal site of Si.", "HSE06": 0.27, "DD-r²SCAN": 0.27, "HISS": 0.29}, {"member": "Cu_Si", "note": "It lies on the hexagonal site of Si.", "HSE06": 0.27, "DD-r²SCAN": 0.27}, {"member": "Zn_Si", "note": "It lies on the hexagonal site of Si. Its own record has further notes.", "DD-r²SCAN": 0.32}, {"member": "Ga_Si", "note": "It lies on the hexagonal site of Si. HSE06's, DD-r²SCAN's and HISS's rest on an extended curve.", "DD-r²SCAN": 0.27}, {"member": "Y_Si", "note": "It lies on the quasi-cubic site of Si.", "HSE06": 0.44, "HISS": 0.53}, {"member": "Nb_Si", "note": "It lies on the quasi-cubic site of Si.", "HISS": 0.39, "r²SCAN": 0.32}, {"member": "Mo_Si", "note": "It lies on the quasi-cubic site of Si. Its own record has further notes.", "HSE06": 0.27}, {"member": "Tc_Si", "note": "It lies on the hexagonal site of Si.", "HISS": 0.27}, {"member": "Ru_Si", "note": "It lies on the hexagonal site of Si.", "HSE06": 0.29}, {"member": "Rh_Si", "note": "It lies on the hexagonal site of Si.", "HSE06": 0.32, "DD-r²SCAN": 0.32}, {"member": "Pd_Si", "note": "It lies on the hexagonal site of Si.", "DD-r²SCAN": 0.29}, {"member": "Ag_Si", "note": "It lies on the hexagonal site of Si. Its own record has further notes.", "HSE06": 0.26, "DD-r²SCAN": 0.27, "HISS": 0.29}, {"member": "Cd_Si", "note": "It lies on the hexagonal site of Si. Its own record has further notes.", "DD-r²SCAN": 0.32}, {"member": "In_Si", "note": "It lies on the hexagonal site of Si. r²SCAN's rests on an extended curve.", "HSE06": 0.27, "DD-r²SCAN": 0.29, "HISS": 0.39, "r²SCAN": 0.14}, {"member": "Ta_Si", "note": "It lies on the quasi-cubic site of Si.", "HISS": 0.38, "r²SCAN": 0.29}, {"member": "Re_Si", "note": "It lies on the hexagonal site of Si.", "HISS": 0.26}, {"member": "Os_Si", "note": "It lies on the hexagonal site of Si.", "HSE06": 0.26}, {"member": "Ir_Si", "note": "It lies on the hexagonal site of Si.", "HSE06": 0.29, "r²SCAN": 0.27}, {"member": "Pt_Si", "note": "It lies on the hexagonal site of Si. Its own record has further notes.", "HISS": 0.32, "r²SCAN": 0.27}, {"member": "Au_Si", "note": "It lies on the hexagonal site of Si.", "HSE06": 0.26, "DD-r²SCAN": 0.27, "HISS": 0.29}, {"member": "Hg_Si", "note": "It lies on the hexagonal site of Si. Its own record has further notes."}]}, {"quantity": "the classical barrier to capturing an electron, in eV, where the level is in the gap and the curves give one under 2.5", "methods_and_checks": ["DFT, in supercells of 120 to 224 sites, with the screened hybrid HSE06, r²SCAN with 1/ε∞ of exact exchange (DD-r²SCAN), the middle-range hybrid HISS and plain r²SCAN. Each has its own band edges and its own curves, along the line between the two charges' minima. A small v is a vacancy. These missed their lab check: half of 16 in HSE06 were 0.12 to 2.3 eV where the measured activation energy is under 0.09, so a high one doesn't show that the real capture is slow."], "members": [{"member": "v_Si", "note": "It lies on the hexagonal site of Si. Its own record has further notes. HSE06's is over 2.5."}, {"member": "Be_Si", "note": "It lies on the hexagonal site of Si. Its own record has further notes. HSE06's is over 2.5."}, {"member": "B_Si", "note": "It lies on the hexagonal site of Si."}, {"member": "Mg_Si", "note": "It lies on the quasi-cubic site of Si. Its own record has further notes. HSE06's is over 2.5."}, {"member": "Al_Si", "note": "It lies on the hexagonal site of Si. HSE06's is over 2.5."}, {"member": "S_Si", "note": "It lies on the quasi-cubic site of Si. Its own record has further notes. HSE06's, DD-r²SCAN's and r²SCAN's rest on an extended curve.", "HSE06": 0.02, "DD-r²SCAN": 0.0, "HISS": 0.01, "r²SCAN": 0.02}, {"member": "Ca_Si", "note": "It lies on the quasi-cubic site of Si. Its own record has further notes. HSE06's is 1.8 to over 2.5, by where the extension begins. DD-r²SCAN's and HISS's rest on an extended curve. In HSE06 the range of the electron's barrier includes an extension from a point at which two orbitals seem to mix, which tends to be too high."}, {"member": "Sc_Si", "note": "It lies on the quasi-cubic site of Si. HSE06's is over 2.5."}, {"member": "Ti_Si", "note": "It lies on the quasi-cubic site of Si.", "HSE06": 0.04, "DD-r²SCAN": 0.0, "HISS": 0.02}, {"member": "V_Si", "note": "It lies on the quasi-cubic site of Si."}, {"member": "Cr_Si", "note": "It lies on the quasi-cubic site of Si. HSE06's, DD-r²SCAN's, HISS's and r²SCAN's rest on an extended curve.", "r²SCAN": 0.01}, {"member": "Mn_Si", "note": "It lies on the quasi-cubic site of Si. HSE06's, DD-r²SCAN's, HISS's and r²SCAN's rest on an extended curve."}, {"member": "Fe_Si", "note": "It lies on the hexagonal site of Si. HSE06's is over 2.5."}, {"member": "Ni_Si", "note": "It lies on the hexagonal site of Si. HSE06's is over 2.5."}, {"member": "Cu_Si", "note": "It lies on the hexagonal site of Si. HSE06's and r²SCAN's rest on an extended curve."}, {"member": "Zn_Si", "note": "It lies on the hexagonal site of Si. Its own record has further notes. HSE06's is over 2.5."}, {"member": "Ga_Si", "note": "It lies on the hexagonal site of Si. HSE06's is over 2.5."}, {"member": "Y_Si", "note": "It lies on the quasi-cubic site of Si."}, {"member": "Nb_Si", "note": "It lies on the quasi-cubic site of Si.", "HSE06": 0.0, "DD-r²SCAN": 0.05, "HISS": 0.03, "r²SCAN": 0.01}, {"member": "Mo_Si", "note": "It lies on the quasi-cubic site of Si. Its own record has further notes.", "HSE06": 0.04, "DD-r²SCAN": 0.0, "HISS": 0.0}, {"member": "Tc_Si", "note": "It lies on the hexagonal site of Si."}, {"member": "Ru_Si", "note": "It lies on the hexagonal site of Si. r²SCAN's rests on an extended curve.", "HSE06": 0.02, "r²SCAN": 0.0}, {"member": "Rh_Si", "note": "It lies on the hexagonal site of Si. HSE06's, DD-r²SCAN's, HISS's and r²SCAN's rest on an extended curve."}, {"member": "Pd_Si", "note": "It lies on the hexagonal site of Si."}, {"member": "Ag_Si", "note": "It lies on the hexagonal site of Si. Its own record has further notes. HSE06's, DD-r²SCAN's, HISS's and r²SCAN's rest on an extended curve."}, {"member": "Cd_Si", "note": "It lies on the hexagonal site of Si. Its own record has further notes. HSE06's is over 2.5. HISS's rests on an extended curve."}, {"member": "In_Si", "note": "It lies on the hexagonal site of Si. HSE06's is over 2.5."}, {"member": "Ta_Si", "note": "It lies on the quasi-cubic site of Si.", "HSE06": 0.08, "DD-r²SCAN": 0.01, "HISS": 0.03}, {"member": "Re_Si", "note": "It lies on the hexagonal site of Si.", "HSE06": 0.09, "r²SCAN": 0.04}, {"member": "Os_Si", "note": "It lies on the hexagonal site of Si.", "HSE06": 0.01, "DD-r²SCAN": 0.07, "HISS": 0.05, "r²SCAN": 0.0}, {"member": "Ir_Si", "note": "It lies on the hexagonal site of Si. HSE06's, DD-r²SCAN's, HISS's and r²SCAN's rest on an extended curve."}, {"member": "Pt_Si", "note": "It lies on the hexagonal site of Si. Its own record has further notes."}, {"member": "Au_Si", "note": "It lies on the hexagonal site of Si. HSE06's, DD-r²SCAN's, HISS's and r²SCAN's rest on an extended curve."}, {"member": "Hg_Si", "note": "It lies on the hexagonal site of Si. Its own record has further notes. HSE06's is over 2.5. HISS's and r²SCAN's rest on an extended curve."}]}, {"quantity": "the classical barrier to capturing a hole, in eV, where the level is in the gap and the curves give one under 2.5", "methods_and_checks": ["DFT, in supercells of 120 to 224 sites, with the screened hybrid HSE06, r²SCAN with 1/ε∞ of exact exchange (DD-r²SCAN), the middle-range hybrid HISS and plain r²SCAN. Each has its own band edges and its own curves, along the line between the two charges' minima. A small v is a vacancy. These missed their lab check: half of 16 in HSE06 were 0.12 to 2.3 eV where the measured activation energy is under 0.09, so a high one doesn't show that the real capture is slow."], "members": [{"member": "v_Si", "note": "It lies on the hexagonal site of Si. Its own record has further notes."}, {"member": "Be_Si", "note": "It lies on the hexagonal site of Si. Its own record has further notes. HSE06's, DD-r²SCAN's, HISS's and r²SCAN's rest on an extended curve.", "HSE06": 0.0, "DD-r²SCAN": 0.03, "HISS": 0.0, "r²SCAN": 0.0}, {"member": "B_Si", "note": "It lies on the hexagonal site of Si. HSE06's, DD-r²SCAN's, HISS's and r²SCAN's rest on an extended curve.", "HSE06": 0.05, "DD-r²SCAN": 0.02, "HISS": 0.05, "r²SCAN": 0.06}, {"member": "Mg_Si", "note": "It lies on the quasi-cubic site of Si. Its own record has further notes. HSE06's, DD-r²SCAN's, HISS's and r²SCAN's rest on an extended curve."}, {"member": "Al_Si", "note": "It lies on the hexagonal site of Si. HSE06's, DD-r²SCAN's and HISS's rest on an extended curve.", "HSE06": 0.0, "DD-r²SCAN": 0.03, "HISS": 0.01}, {"member": "S_Si", "note": "It lies on the quasi-cubic site of Si. Its own record has further notes. HSE06's is over 2.5."}, {"member": "Ca_Si", "note": "It lies on the quasi-cubic site of Si. Its own record has further notes. HSE06's is 0.3 to 0.6, by where the extension begins. HISS's and r²SCAN's rest on an extended curve. In HSE06 the range of the hole's barrier includes an extension from a point at which two orbitals seem to mix, which tends to be too high."}, {"member": "Sc_Si", "note": "It lies on the quasi-cubic site of Si. HSE06's, DD-r²SCAN's, HISS's and r²SCAN's rest on an extended curve.", "HSE06": 0.02, "DD-r²SCAN": 0.07, "HISS": 0.03, "r²SCAN": 0.01}, {"member": "Ti_Si", "note": "It lies on the quasi-cubic site of Si. HSE06's is over 2.5."}, {"member": "V_Si", "note": "It lies on the quasi-cubic site of Si. HSE06's rests on an extended curve."}, {"member": "Cr_Si", "note": "It lies on the quasi-cubic site of Si. HSE06's is over 2.5."}, {"member": "Mn_Si", "note": "It lies on the quasi-cubic site of Si. HSE06's, DD-r²SCAN's, HISS's and r²SCAN's rest on an extended curve."}, {"member": "Fe_Si", "note": "It lies on the hexagonal site of Si. HSE06's, DD-r²SCAN's, HISS's and r²SCAN's rest on an extended curve."}, {"member": "Ni_Si", "note": "It lies on the hexagonal site of Si. HSE06's, DD-r²SCAN's, HISS's and r²SCAN's rest on an extended curve."}, {"member": "Cu_Si", "note": "It lies on the hexagonal site of Si."}, {"member": "Zn_Si", "note": "It lies on the hexagonal site of Si. Its own record has further notes. HSE06's, DD-r²SCAN's, HISS's and r²SCAN's rest on an extended curve."}, {"member": "Ga_Si", "note": "It lies on the hexagonal site of Si. HSE06's, DD-r²SCAN's and HISS's rest on an extended curve.", "HSE06": 0.0, "DD-r²SCAN": 0.03, "HISS": 0.0}, {"member": "Y_Si", "note": "It lies on the quasi-cubic site of Si. HSE06's, DD-r²SCAN's, HISS's and r²SCAN's rest on an extended curve."}, {"member": "Nb_Si", "note": "It lies on the quasi-cubic site of Si. HSE06's is over 2.5."}, {"member": "Mo_Si", "note": "It lies on the quasi-cubic site of Si. Its own record has further notes. HSE06's is over 2.5."}, {"member": "Tc_Si", "note": "It lies on the hexagonal site of Si. HSE06's is over 2.5."}, {"member": "Ru_Si", "note": "It lies on the hexagonal site of Si. HSE06's is over 2.5."}, {"member": "Rh_Si", "note": "It lies on the hexagonal site of Si. HSE06's is over 2.5. r²SCAN's rests on an extended curve."}, {"member": "Pd_Si", "note": "It lies on the hexagonal site of Si. HSE06's, DD-r²SCAN's, HISS's and r²SCAN's rest on an extended curve."}, {"member": "Ag_Si", "note": "It lies on the hexagonal site of Si. Its own record has further notes."}, {"member": "Cd_Si", "note": "It lies on the hexagonal site of Si. Its own record has further notes. HSE06's, DD-r²SCAN's, HISS's and r²SCAN's rest on an extended curve."}, {"member": "In_Si", "note": "It lies on the hexagonal site of Si. HSE06's, DD-r²SCAN's, HISS's and r²SCAN's rest on an extended curve.", "HSE06": 0.04, "HISS": 0.05, "r²SCAN": 0.02}, {"member": "Ta_Si", "note": "It lies on the quasi-cubic site of Si. HSE06's is over 2.5."}, {"member": "Re_Si", "note": "It lies on the hexagonal site of Si. HSE06's is over 2.5."}, {"member": "Os_Si", "note": "It lies on the hexagonal site of Si. HSE06's is over 2.5."}, {"member": "Ir_Si", "note": "It lies on the hexagonal site of Si. HSE06's is over 2.5."}, {"member": "Pt_Si", "note": "It lies on the hexagonal site of Si. Its own record has further notes. HSE06's, DD-r²SCAN's, HISS's and r²SCAN's rest on an extended curve."}, {"member": "Au_Si", "note": "It lies on the hexagonal site of Si."}, {"member": "Hg_Si", "note": "It lies on the hexagonal site of Si. Its own record has further notes. HSE06's, DD-r²SCAN's, HISS's and r²SCAN's rest on an extended curve."}]}]}